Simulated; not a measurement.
{"formula": "Sc2TaFe", "space_group": "P4mm", "property": "Bader charges", "method": {"name": "r²SCAN, with Bader's analysis of the density", "program": "our DFT code", "known_error": "In our tests on over 100 crystals, our DFT code's and VASP's mean charges of an element differed by 0.01 e in the median, and by about 0.3 e at most, in perchlorates, where our DFT code's match a calculation with all the electrons."}, "notes": ["A Bader charge is not an oxidation state: in a salt it's usually smaller, and in an alloy it also counts how the atoms share the space.", "Our own script averages the atoms' charges, and gives any maximum of the density on a bond between two like atoms of a non-metal or metalloid to those atoms.", "Electrons between the atoms, as in an electride, count as an atom's unless the density has a maximum there.", "The values leave out spin–orbit coupling.", "The remaining notes are on the crystal's structure and ground state.", "r²SCAN puts the magnetic metals Cr, Fe and Co too low in energy beside many of their compounds, so one that has been made can seem unstable, most of all where that element is among its competing phases.", "r²SCAN can give a metal moments that are too large, or that the real one lacks, and can choose the wrong order."], "values": {"mean_charges_e": {"Sc": 1.05, "Ta": -0.57, "Fe": -1.52}, "mean_basin_volumes_Å3": {"Sc": 15.8, "Ta": 24.3, "Fe": 21.2}}, "structure": {"cell": {"a": 3.126, "c": 7.895}, "sites": [["Sc", "1a", 0, 0, 0], ["Sc", "1b", 0.5, 0.5, 0.3536], ["Ta", "1a", 0, 0, 0.6127], ["Fe", "1b", 0.5, 0.5, 0.7826]], "relaxed_in": "r²SCAN", "starting_structure": "a calculated one from the Alexandria database"}, "ground_state": {"method": "r²SCAN", "program": "our DFT code", "energy_above_hull_meV_per_atom": 127, "magnetic_order": "ferromagnetic"}, "run_times": {"this_property": ["Our DFT code, r²SCAN single point with Bader charges (4 atoms, 3,600 k-points, spin-polarised): 18 s on 16 vCPUs (AMD EPYC)."]}}